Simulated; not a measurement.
{"film": "amorphous In–Ga–Zn oxide (In:Ga:Zn = 3:1:2)", "defect": "one H in an oxygen vacancy", "series": "Single H atoms in oxygen vacancies in amorphous In–Ga–Zn oxide (In:Ga:Zn = 3:1:2), from site to site", "method": "Plane-wave PAW DFT in our DFT code, at the one k-point (¼, ¼, ¼) and at the film's own fixed lattice. r²SCAN found the structures, with the middle of a smooth cutoff at 330 eV in the searches and then at 540 eV. HSE06, DD-PBE0 and HISS are single points at those structures, at 510 eV. DD-PBE0 has 1/ε∞ = 0.26 of exact exchange, by the film's calculated ε∞, and HISS is a double range-separated hybrid. An even number of electrons was relaxed without spin, and then tested for a lower magnetic state in r²SCAN, but in the hybrids only at saddles with a narrow gap. \"HSE06, relaxed\" is no single point, but has each structure converged again in HSE06. At each charge DFT relaxed starting structures about the site, and for a full shell that stayed there a learned potential proposed more. The lowest form at the site was taken, which needn't be the lowest in the cell. Where hops were searched, it then settled, step by step, into any lower minimum that it reaches with its electrons kept, either over less than 0.2 eV or, if that minimum is no hop away, by a way no higher than its lowest hop. Values are for the settled form unless they say otherwise. Only forms with the H on metal were searched, and a hydroxyl beside trapped electrons may lie lower. Further electrons count as the defect's if a metal within 4.2 Å of the H has a good share of them, so their trap may be a new bond beside it. Some starts at −1 moved metals or an O by 1 to 3 Å to make room for one, and how fast such a form arises is unknown. The learned potential followed up only the first round of those starts, and only where that gave a new or lower form. A formation energy has the Fermi level at the conduction edge, counts O from ½O₂ and H from ½H₂ at rest, and has Kumagai and Oba's correction for a charge's images. A level (q/q′) is the Fermi level at which those charges tie. Levels are counted from the same method's conduction edge in the perfect cell, with its atoms at rest, so a negative one is in the gap and a positive one in the band. That edge is at Γ, from a 2×2×2 mesh. Electrons that spread over more than a quarter of the atoms are the band's, and give no value. Atoms' shares and charges, lengths and harmonic wavenumbers are r²SCAN's. A free energy adds the ideal gas and three modes for each atom that comes or goes, and no other change in the film's vibrations or edges. To see whether the glass itself had relaxed, each full shell's form was undone, with any missing O put back in the best of up to 25 holes. A form one hop away wasn't, and may include such a gain. It's the end of one of the lowest few hops, and others may end lower. In, Ga and Zn count as bonded to O within 2.65, 2.35 and 2.5 Å, and to H within 2.45, 2.2 and 2.25. A bond to O is broken or made if it passes that by 0.15 Å on both sides. Coordinates are in Å from the O, the vacant site, the H or the middle of two H.", "film's_making": "The film is modelled by 7 cubic, periodic and stoichiometric cells of 168 atoms, with no surface and no hydrogen of their own. A learned potential cooled each from a melt, at 10 K/ps from 1,900 to 700 K, at no pressure. 1 more of this film's cells was dropped for beginning to crystallise. r²SCAN relaxed the cells to zero pressure, though a cube keeps a shear stress of about 1 GPa, and aged them: it put a vacancy (neutral, and +2) or a proton at each O, or a hydride beside each metal atom, relaxed, undid that and relaxed again, and kept any form that was over 0.04 eV lower with no O–O or metal–metal bond. A wider search can still find lower ones. A sputtered or ALD film isn't made so, and its structure may differ.", "known_errors": "At 34 sites r²SCAN's search was repeated with twice the effort and another seed. Of their 60 forms, 49 kept their energy within 0.05 eV. Seven came out lower, by up to 0.4 eV (about 30% of r²SCAN's gap), and four higher, by up to 0.75. Forms in five compositions were relaxed again in cells eight times as large, in r²SCAN at the lower cutoff and with no new search. Some bare vacancies then gave their electrons to the band, and fell by 0.4 to 1.5 eV (30% of r²SCAN's gap or more), so the small cell can hold forms that a film wouldn't. They were all three neutral ones whose filled level lay within 0.3 eV of the conduction edge, three of 13 from there to 0.7, and seven of nine at +1 within 0.6, but none of 13 deeper forms. With electrons kept at the defect, 39 levels moved by 0.05 eV (root mean square; 4% of that gap), and 81 formation energies by 0.06, but 20 others, in which more than five atoms move over 0.5 Å, by 0.18 (15%). At the same structures, 16 r²SCAN levels differed in VASP by 0.04 eV, and 40 formation energies by 0.07 (root mean squares; 3 and 5% of the gap). From each method's conduction edge, 29 levels lay on average 0.57 eV higher in r²SCAN than in the RPA with G₀W₀'s edge, and 0.40 higher in HSE06 (19 and 14% of G₀W₀'s gap). DD-PBE0's and HISS's differed from the RPA's by 2 and 5% of it (root mean squares), though their gaps are 17% wider. Those tests were made before starts that rearrange the film were added at −1. With about twice the starts, that form's energy then stayed within 0.05 eV at 11 of 16 sites, fell at two, by up to 0.7 eV (about half of r²SCAN's gap), and rose at three, by up to 0.5. In cells eight times as large, 20 forms with two electrons trapped beside one H were relaxed again too. Five of the nine whose filled level lay over r²SCAN's conduction edge or within 0.3 eV of it gave them to the band, but none of 11 deeper ones. With their electrons kept, their levels moved by 0.05 eV (root mean square; 3% of r²SCAN's gap). ", "lab_check": "We found no measured thermodynamic level or formation energy of this defect in an amorphous film, so those and their trends with composition are unchecked. In crystalline ZnO, r²SCAN makes H on an O site a shallow donor, as is observed. Five of hydrogen's harmonic wavenumbers in crystalline ZnO and In₂O₃ were 5.3% from measured ones in r²SCAN (root mean square, with the stretches' anharmonicity taken out), which just misses our bar of 5%. This defect's two were 8% low and 5% high. HSE06's gap of amorphous InGaZnO₄ is 21% under measured ones, and DD-PBE0's and HISS's are 8 to 9% over.", "cell": {"atoms": "In36 Ga12 Zn24 O96", "side_Å": 12.86, "film's_density_g/cm³": 6.19}, "site": "cell 6, site 148 (InZn2), an O that was chosen at random, apart from its cell's others", "that_O_in_the_perfect_film": {"its_metals_(and_how_many_O_each_has)": "Zn at 1.93 Å (4 O), Zn at 1.94 Å (4 O), In at 2.05 Å (6 O)", "Bader_charge_e": -1.28, "electron's_potential_energy_over_the_mean_at_O_eV": 0.22, "atoms_within_3.5_Å_xyz": "O 0.00 0.00 0.00; Zn -1.59 -0.16 -1.08; Zn -0.71 0.12 1.80; In 1.44 -1.46 0.04; O -1.81 1.74 -1.54; O -1.40 1.94 1.96; In 0.07 2.46 -1.92; O 3.11 0.03 0.39; O 0.88 -2.35 1.94; O -3.21 -0.07 0.08; O 2.05 -1.25 -2.22; O 2.09 1.82 -1.75; O -1.93 -1.36 2.32; O 0.46 -3.15 -1.05; O 2.07 2.20 1.51; O -1.88 -1.55 -2.35; O 0.68 0.07 3.32; Ga 2.91 1.84 -0.11; Zn -0.84 -2.98 1.62"}, "cell's_gap_eV": {"r²SCAN": 1.11, "HSE06": 2.2, "DD-PBE0": 2.98, "HISS": 3.09, "HSE06, relaxed": 2.25}, "calculated_static_permittivity_in_the_correction": 13.9, "charges": [{"charge": "+1", "starting_structures": "26", "hydrogen_is": "H on metal", "hydrogen": [{"nearest_O_Å": 2.933, "its_metals": "Zn at 1.85 Å (3 O), Zn at 1.88 Å (3 O), In at 2.04 Å (5 O)", "Bader_charge_e": -0.48}], "from_the_chosen_site_Å": 0.29, "film's_change": {"furthest_move": "O by 0.17 Å"}, "atoms_within_3.5_Å_xyz": "H 0.00 0.00 0.00; Zn -1.47 0.08 -1.12; Zn -0.60 0.32 1.76; In 1.60 -1.26 -0.06; O 1.00 -2.07 1.82; O -1.59 1.93 -1.62; O -3.04 0.17 0.02; O -1.77 -1.16 2.20; O -1.24 2.13 1.82; O 0.62 -2.90 -1.13; O -1.69 -1.32 -2.36; O 3.20 0.23 0.26; Zn -0.70 -2.79 1.51; O 2.17 -1.00 -2.29; O 0.81 0.29 3.20; O 2.10 2.33 1.37; O 2.15 2.01 -1.81", "H's_wavenumbers_cm⁻¹": [1083, 899, 701], "formation_energy_eV": {"r²SCAN": 3.04, "HSE06": 3.04, "DD-PBE0": 3.39, "HISS": 3.63, "HSE06, relaxed": 3.07}, "of_which_the_images'_correction_in_r²SCAN_eV": 0.11, "a_lower_form_one_hop_away": {"hop": "from H on metal to a hydroxyl", "barrier_in_r²SCAN_eV": 1.35, "formation_energy_eV": {"r²SCAN": 2.68, "HSE06": 2.73, "DD-PBE0": 3.1, "HISS": 3.66, "HSE06, relaxed": 2.74}}, "to_add_for_a_free_energy_eV": {"for its O, against 0.2 bar of O₂": {"100 °C": -0.39}, "for its H, against 0.05 bar of H₂": {"100 °C": 0.28, "250 °C": 0.4}, "note": "Those two gases can't be in equilibrium together. In H₂, water sets a far lower potential for O, which wasn't calculated."}}, {"charge": "0", "starting_structures": "7, of which 7 gave electrons to the conduction band", "no_form": "r²SCAN found none here, and the hybrids weren't tried."}, {"charge": "−1", "starting_structures": "69, of which 48 gave electrons to the conduction band, 3 went to another place or bonding and 2 trapped their charge elsewhere in the film", "hydrogen_is": "H on metal", "hydrogen": [{"nearest_O_Å": 2.415, "its_metals": "Zn at 1.67 Å (3 O), In at 1.96 Å (5 O)", "Bader_charge_e": -0.48}], "trapped_electrons": {"of_the_highest_filled_level": "In with 5 O has 21% (and gains 0.79 e), Zn with 3 O has 13% (and gains 0.32 e)", "closest_of_those_metals": "In–Zn at 2.69 Å, against 3.19 in the perfect film"}, "from_the_chosen_site_Å": 1.18, "film's_change": {"furthest_move": "O by 0.53 Å", "move_over_0.5_Å": "1 O and 1 Zn", "bonds_made": "1 Zn–O"}, "atoms_within_3.5_Å_xyz": "H 0.00 0.00 0.00; Zn -1.51 -0.66 -0.25; In 0.06 1.71 -0.96; O -1.97 1.26 -0.61; O 2.20 1.19 -0.88; O 0.38 0.13 -2.66; In 1.25 -2.11 1.13; Zn -0.51 -0.74 2.62; Ga 2.09 -0.23 -2.09; O 1.99 -1.91 -1.31; O -1.80 -2.17 -1.38; O -0.13 3.16 0.67; O -1.27 1.08 2.79; Ga 3.01 1.14 0.77; O -3.10 -0.80 0.93; Zn -2.96 1.19 1.40; O 2.09 1.48 2.39", "H's_wavenumbers_cm⁻¹": [1365, 1142, 563], "trapped_electrons'_Kohn–Sham_level_eV": {"r²SCAN": 0.11, "HSE06": -0.45, "DD-PBE0": -1.18, "HISS": -0.97, "HSE06, relaxed": -0.53}, "formation_energy_eV": {"r²SCAN": 5.23, "HSE06": 4.9, "DD-PBE0": 4.59, "HISS": 5.01, "HSE06, relaxed": 4.85}, "of_which_the_images'_correction_in_r²SCAN_eV": 0.09, "to_add_for_a_free_energy_eV": {"for its O, against 0.2 bar of O₂": {"100 °C": -0.39}, "for its H, against 0.05 bar of H₂": {"100 °C": 0.31}, "note": "Those two gases can't be in equilibrium together. In H₂, water sets a far lower potential for O, which wasn't calculated."}}], "level_(+1/−1)_from_the_conduction_edge_eV": {"r²SCAN": 1.09, "HSE06": 0.93, "DD-PBE0": 0.6, "HISS": 0.69, "HSE06, relaxed": 0.89}, "that_level_with_the_lower_forms_one_hop_away_eV": {"r²SCAN": 1.28, "HSE06": 1.08, "DD-PBE0": 0.75, "HISS": 0.68, "HSE06, relaxed": 1.06}, "stable_charge_at_the_conduction_edge,_before_any_hop": {"r²SCAN": "+1", "HSE06": "+1", "DD-PBE0": "+1", "HISS": "+1", "HSE06, relaxed": "+1"}, "those_methods_agree_on_it": true, "formation_energy_of_this_site's_vacancy_with_no_H,_before_any_settling_elsewhere,_by_charge_eV": {"+2": {"r²SCAN": 3.45, "HSE06": 3.51, "DD-PBE0": 4.21, "HISS": 4.58, "HSE06, relaxed": 3.56}, "0": {"r²SCAN": 3.48, "HSE06": 3.3, "DD-PBE0": 3.33, "HISS": 3.75, "HSE06, relaxed": 3.29}}, "energy_of_filling_it_from_H₂,_for_each_H,_with_electrons_at_the_conduction_edge_eV": {"from charge 0 to +1": {"r²SCAN": -0.44, "HSE06": -0.26, "DD-PBE0": 0.06, "HISS": -0.11, "HSE06, relaxed": -0.22}, "from charge +2 to +1": {"r²SCAN": -0.4, "HSE06": -0.47, "DD-PBE0": -0.82, "HISS": -0.95, "HSE06, relaxed": -0.49}}, "notes": ["At charge −1, in r²SCAN, the highest filled level lies over the conduction edge or within 0.3 eV of it, so in a larger cell the band may take its electrons."], "note_on_the_runs": "A run of rough relaxations has up to four, with the time of all and the steps of the longest.", "run_times": ["rough r²SCAN relaxations of a search, in our DFT code, 13 runs (168 atoms): 47 to 336 s each on 8 vCPUs (AMD EPYC).", "relaxations with a learned potential, and not DFT, 2 runs (168 atoms): 7 s each on one shared H100.", "rough r²SCAN relaxations of a search, in our DFT code, 25 runs (168 atoms): 98 to 1,307 s each on 4 vCPUs (AMD EPYC, Intel Xeon).", "r²SCAN relaxation and single point, in our DFT code, 3 runs (168 atoms): 219 to 543 s each on 8 vCPUs (AMD EPYC, Intel Xeon).", "single points in HSE06, DD-PBE0, HISS, with the search for lower states, in our DFT code, 2 runs (168 atoms): 40 to 83 s each on one H200.", "HSE06 relaxation and single point, in our DFT code, 2 runs (168 atoms): 25 to 32 s each on one H200.", "r²SCAN force constants by finite differences, in our DFT code, 3 runs (168 atoms): 245 to 567 s each on 8 vCPUs (AMD EPYC, Intel Xeon).", "single points in HSE06, DD-PBE0, HISS, with the search for lower states, in our DFT code (168 atoms): 74 s on one H100.", "HSE06 relaxation and single point, in our DFT code (168 atoms): 26 s on one H100.", "the molecule O₂ in each method, in our DFT code (2 atoms): 46 s on one H200.", "the molecule H₂ in each method, in our DFT code (2 atoms): 46 s on one H200.", "single points in r²SCAN, HSE06, DD-PBE0, HISS, with the search for lower states, in our DFT code (168 atoms): 137 s on one H200.", "single points in HSE06, with the search for lower states, in our DFT code (168 atoms): 41 s on one H200."]}